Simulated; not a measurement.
{"formula": "Ca2InOsO6", "space_group": "P2_1/c", "property": "surface energy and band edges", "of": {"face": "(0 1 0)", "termination": "O, with O at 0.56 Å beneath it as cut"}, "method": {"name": "r²SCAN on a slab, with HSE06 for the band edges that are marked so", "program": "dft", "known_error": "Magnets with a gap are untested, and on ten faces of other crystals ionisation energies were on average 0.8 eV too low in r²SCAN and 0.4 eV off in HSE06, and up to 1.7 and 1.1 too low."}, "notes": ["The slab was started in the crystal's magnetic order, and no other was tried at the face.", "The band edges are the crystal's own, and leave out the face's states in the gap.", "The moments are sizes, for each element's outermost atoms, however deep those lie. Each is within a sphere whose radius is about 0.4 of its atom's shortest bond, so a change in that bond at the face changes the value by that alone.", "The cut isn't flat, but goes round some atoms.", "The cut breaks 18.6 Ca–O (2.35 to 2.81 Å) and 9.3 In–O (2.15 to 2.17 Å) bonds per nm², for the two new faces together.", "The slab's atoms weren't shaken in DFT, so any distortion that orders the orbitals at the face may have been missed. In our tests with a U on six faces whose ions have a choice of orbitals, shaking lowered two surface energies, by 12 and 23%.", "The slab is bare and stoichiometric. A learned potential (PET-OMat) chose its cut and starting positions, from which r²SCAN relaxed it, with its middle held. A reconstruction may have been missed.", "The remaining notes are on the crystal's structure and ground state.", "With spin–orbit coupling a gap in r²SCAN is usually too narrow, so it needn't be nearer the real one than the gap without.", "The magnetic orders were compared without spin–orbit coupling, which is strong on Os, and can change which is lowest.", "r²SCAN can choose the wrong magnetic order, or give one to a crystal that really has none."], "caution": "Some of these results are doubtful; see the notes after them.", "values": {"surface_energy_J_per_m2": 1.44, "ionisation_energy_eV": 5.27, "electron_affinity_eV": 4.11, "ionisation_energy_hse06_eV": 6.11, "electron_affinity_hse06_eV": 3.75, "gap_at_face_eV": 0.7, "filled_surface_states_above_valence_top_eV": 0.17, "empty_surface_states_below_conduction_bottom_eV": 0.3, "tensile_surface_stress_averaged_over_directions_N_per_m": -0.1, "outer_atoms_move_out_from_slab_middle_A": {"O": -0.24}, "moment_within_spheres_of_topmost_atoms_μB": {"Os": 0.59}, "their_moment_within_spheres_in_the_crystal_μB": {"Os": 1.38}}, "structure": {"cell": {"a": 5.476, "b": 5.691, "c": 9.564, "beta": 124.81}, "sites": [["Ca", "4e", 0.2646, 0.0584, 0.7487], ["In", "2a", 0, 0, 0], ["Os", "2d", 0.5, 0, 0.5], ["O", "4e", 0.1559, 0.0402, 0.2623], ["O", "4e", 0.2607, 0.6887, 0.0523], ["O", "4e", 0.376, 0.2128, 0.0588]], "relaxed_in": "r²SCAN", "starting_structure": "a calculated one from the Materials Project", "slab": {"atoms": 120, "thickness_A": 17.1, "surface_cell": {"a": 7.85, "b": 10.95, "gamma": 90.1}}}, "ground_state": {"method": "r²SCAN", "program": "dft", "energy_above_hull_meV_per_atom": 0, "magnetic_order": "antiferromagnetic"}, "notes_on_the_results": {"notes": ["The surface stress isn't converged with thickness: a thinner slab gives -0.4 N/m.", "The values leave out spin–orbit coupling, which takes the crystal's gap from 1.17 to 1.05 eV, and can move both band edges.", "The remaining notes are on the crystal's structure and ground state.", "The ground state's band edges weren't searched for again with spin–orbit coupling, so its gap with that may be too wide.", "Without a U, the gap in r²SCAN of a compound with moments on an open d shell can be several times too narrow."]}, "run_times": {"this_property": ["The learned potential PET-OMat, first guess at the structure, which DFT may not use (40 atoms): 10 s on 4 vCPUs (AMD EPYC).", "The learned potential PET-OMat, screening and relaxations of candidate slabs, 4 runs: from 2.5 min (at most 96 atoms, 1 face) to 14 min (at most 200 atoms, 8 faces) on 16 vCPUs (AMD EPYC), summing to 27 min.", "r²SCAN single point, 17 runs (spin-polarised): from 17 s (40 atoms, 24 k-points) to 13 min (200 atoms, 9 k-points, cell with vacuum) on 16 vCPUs (AMD EPYC), summing to 60 min.", "r²SCAN single point, 2 runs (200 atoms, spin-polarised, cell with vacuum): 9.3 min (9 k-points) and 28 min (25 k-points) on 32 vCPUs.", "r²SCAN relaxation in a fixed cell, 8 runs (spin-polarised, cell with vacuum): from 2.3 min (80 atoms, 6 k-points, 7 steps) to 18 min (200 atoms, 6 k-points, 8 steps) on 16 vCPUs (AMD EPYC), summing to 68 min.", "r²SCAN single point (40 atoms, 72 k-points, spin-polarised): 1.9 min on 4 vCPUs (Intel Xeon 6975P-C).", "r²SCAN single point (40 atoms, 72 k-points, spin-polarised): 4 s on one H100 GPU.", "r²SCAN single point with band energies, 4 runs (spin-polarised): from 15 s (40 atoms, 16 k-points, bands at 1 k-point) to 23 min (200 atoms, 9 k-points, bands at 14 k-points, cell with vacuum) on 16 vCPUs (AMD EPYC), summing to 44 min.", "r²SCAN single point with band energies (200 atoms, 9 k-points, bands at 14 k-points, spin-polarised, cell with vacuum): 14 min on 32 vCPUs (AMD EPYC).", "HSE06 single point (40 atoms, 16 k-points, spin-polarised): 57 s on 32 vCPUs (Intel Xeon).", "HSE06 single point, 4 runs (spin-polarised, cell with vacuum): from 9.8 min (80 atoms, 9 k-points) to 22 min (120 atoms, 4 k-points) on 16 vCPUs (AMD EPYC), summing to 64 min.", "Together these used 98 vCPU-hours and 4 s of an H100.", "These runs were for 4 cuts of its faces together."]}}